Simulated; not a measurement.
{"formula": "La4Ge5Si2", "space_group": "P2/m", "property": "relaxed structure and formation energy", "method": {"name": "r²SCAN", "program": "dft", "known_error": "On alloys and other crystals with few anions or none in our tests, it missed measured formation enthalpies by 0.05 eV per atom and volumes by 1.5% on average. Its competing phases and elements may have used one too. Put on one zero, their energies agreed within 0.13 meV per atom in nine of ten, but about one magnetic run in fifty ended in another state."}, "notes": ["A learned potential took the relaxation's first steps, and DFT finished it. No distortion of lower symmetry was looked for, except any that an order of spins or orbitals brings, so the crystal may be unstable against one.", "The hull is built from a list of measured and predicted phases of these elements, in the same method. Most of those were relaxed by a learned potential and then loosely by DFT, which in a few left the potential's cell as it was.", "The states at the Fermi level are averaged over about 0.1 eV.", "A label such as La1 counts that element's sites, in the structure's order.", "The formation energy is relative to double hcp La, diamond Ge and diamond Si.", "Our list of phases has no other structure of this formula, so none was compared."], "values": {"formation_energy_eV_per_atom": -0.79, "energy_above_hull_meV_per_atom": 24, "cohesive_energy_eV_per_atom": 4.83, "band_gap_eV": 0.0, "states_at_fermi_level_per_eV_per_atom": 0.4, "unenhanced_sommerfeld_coefficient_mJ_per_K2_per_mol_of_atoms": 0.95, "density_g_per_cm3": 6.17, "volume_Å3_per_atom": 23.86, "magnetic_order": "none", "dimensions_of_bonding": 3, "is_polar": false, "nearest_neighbours_Å": {"Si–Si": 2.37, "Ge–Si": 2.47, "Ge–Ge": 2.6, "La–Ge": 3.14}, "neighbours": {"La1": "6 Ge (2 at 3.20, 2 at 3.21 and 2 at 3.42 Å), 4 Si (2 at 3.23 and 2 at 3.31 Å) and 6 La at 3.99 to 4.20 Å", "La2": "8 Ge at 3.14 to 3.35 Å, 2 Si at 3.19 Å and 3 La (1 at 3.95, 1 at 3.99 and 1 at 4.00 Å)", "Ge1": "4 Ge (2 at 2.89 and 2 at 2.94 Å) and 4 La at 3.14 Å", "Ge2": "1 Si at 2.47 Å, 2 Ge at 2.63 and 2.89 Å and 6 La (2 at 3.20, 2 at 3.22 and 2 at 3.42 Å)", "Ge3": "1 Si at 2.51 Å, 2 Ge at 2.60 and 2.94 Å and 6 La (2 at 3.19, 2 at 3.21 and 2 at 3.35 Å)", "Si": "1 Si at 2.37 Å, 2 Ge at 2.47 and 2.51 Å and 6 La (2 at 3.19, 2 at 3.23 and 2 at 3.31 Å)"}, "lowest_mixture_of_other_formulas": [{"formula": "La3Ge5", "space_group": "Fdd2", "share_of_atoms": 0.727, "formation_energy_eV_per_atom": -0.855, "structure_is_from": "the Materials Project"}, {"formula": "LaSi2", "space_group": "I4_1/amd", "share_of_atoms": 0.273, "formation_energy_eV_per_atom": -0.705, "structure_is_from": "the Materials Project"}], "energy_above_that_mixture_meV_per_atom": 24}, "structure": {"cell": {"a": 7.125, "b": 4.519, "c": 8.154, "beta": 90.17}, "sites": [["La", "2m", 0.2488, 0, 0.6217], ["La", "2m", 0.2674, 0, 0.1309], ["Ge", "1b", 0, 0.5, 0], ["Ge", "2n", 0.0668, 0.5, 0.3498], ["Ge", "2n", 0.3862, 0.5, 0.8754], ["Si", "2n", 0.4121, 0.5, 0.3767]], "relaxed_in": "r²SCAN", "before_relaxation": {"source": "a calculated one from the Alexandria database", "space_group": "P2/m", "cell": {"a": 7.115, "b": 4.509, "c": 8.194, "beta": 90.55}, "sites": [["La", "2m", 0.2504, 0, 0.6179], ["La", "2m", 0.2693, 0, 0.1312], ["Ge", "1b", 0, 0.5, 0], ["Ge", "2n", 0.0634, 0.5, 0.3474], ["Ge", "2n", 0.3821, 0.5, 0.8748], ["Si", "2n", 0.4123, 0.5, 0.3758]]}}, "notes_on_the_results": {"notes": ["The relaxed crystal is itself among the listed phases, one from Alexandria.", "No lower state came from starting with parallel spins."]}, "run_times": {"relaxation_and_ground_state": ["The learned potential PET-MAD, first guess at the structure, which DFT may not use (11 atoms): 9 s on 4 vCPUs (Intel Xeon).", "r²SCAN single point, 2 runs (11 atoms): 16 s (48 k-points, spin-polarised) and 16 s (144 k-points, light settings) on 4 vCPUs (AMD EPYC).", "r²SCAN single point, 3 runs (11 atoms): from 12 s (144 k-points, spin-polarised, light settings) to 13 s (320 k-points) on 16 vCPUs (AMD EPYC), summing to 38 s.", "r²SCAN relaxation, 2 runs (11 atoms): 15 s (144 k-points, 5 steps) and 26 s (320 k-points, 6 steps) on 16 vCPUs (AMD EPYC).", "r²SCAN single point with band energies (11 atoms, 168 k-points, bands at 252 k-points): 20 s on 16 vCPUs (AMD EPYC).", "Together these used 29 vCPU-minutes."]}}